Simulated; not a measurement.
{"formula": "CaPdBi", "space_group": "Pnma", "property": "relaxed structure and formation energy", "method": {"name": "r²SCAN", "program": "dft", "known_error": "On compounds other than oxides and halides in our tests, it missed measured formation enthalpies by 0.06 eV per atom and volumes by 1.6% on average. Its competing phases and elements may have used any of our builds. Put on one zero, their energies agreed within 0.13 meV per atom in nine of ten, but about one magnetic run in fifty ended in another state."}, "notes": ["A learned potential took the relaxation's first steps, and DFT finished it. No distortion of lower symmetry was looked for, except any that an order of spins or orbitals brings, so the crystal may be unstable against one.", "The values with spin–orbit coupling rest on a further run, with no atom moved. All the others leave it out. In our tests on four compounds of Pb, formation energies lay 0.12 eV per atom below measured enthalpies on average without the coupling, and 0.03 below with it.", "The hull is built from a list of measured and predicted phases of these elements, in the same method. Most of those were relaxed by a learned potential and then loosely by DFT, which in a few left the potential's cell as it was.", "In our tests the cohesive energies of 22 transition metals missed by 0.4 eV per atom on average, and a compound carries its elements' errors in proportion.", "Without spin–orbit coupling, which lowers free atoms of Tl, Pb, Bi and Po, the cohesive energy is too high.", "The states at the Fermi level are averaged over about 0.1 eV.", "The formation energy is relative to fcc Ca, fcc Pd (ferromagnetic in r²SCAN, unlike the real metal; the moments lower that metal by about 10 meV per Pd atom) and rhombohedral Bi.", "Our list of phases has no other structure of this formula, so none was compared.", "The relaxed crystal is itself among the listed phases, one from the Materials Project."], "structure": {"cell": {"a": 7.487, "b": 4.769, "c": 8.126}, "sites": [["Ca", "4c", 0.0069, 0.25, 0.2058], ["Pd", "4c", 0.3097, 0.25, 0.921], ["Bi", "4c", 0.1987, 0.25, 0.5932]], "relaxed_in": "r²SCAN", "before_relaxation": {"source": "a calculated one from the Materials Project", "space_group": "Pnma", "cell": {"a": 7.511, "b": 4.766, "c": 8.145}, "sites": [["Ca", "4c", 0.0069, 0.25, 0.2051], ["Pd", "4c", 0.3089, 0.25, 0.9208], ["Bi", "4c", 0.1981, 0.25, 0.5934]]}}, "values": {"formation_energy_eV_per_atom": -0.82, "energy_above_hull_meV_per_atom": 0, "cohesive_energy_eV_per_atom": 3.64, "band_gap_eV": 0.0, "states_at_fermi_level_per_eV_per_atom": 0.49, "unenhanced_sommerfeld_coefficient_mJ_per_K2_per_mol_of_atoms": 1.15, "density_g_per_cm3": 8.14, "volume_Å3_per_atom": 24.18, "magnetic_order": "none", "formation_energy_with_spin_orbit_eV_per_atom": -0.791, "band_gap_with_spin_orbit_eV": 0.0, "states_at_fermi_level_with_spin_orbit_per_eV_per_atom": 0.49, "dimensions_of_bonding": 3, "is_polar": false, "nearest_neighbours_Å": {"Pd–Bi": 2.77, "Ca–Pd": 3.24}, "neighbours": {"Ca": "6 Pd at 3.24 to 3.52 Å, 6 Bi at 3.27 to 3.46 Å and 2 Ca at 3.81 Å", "Pd": "4 Bi (2 at 2.77, 1 at 2.79 and 1 at 2.92 Å) and 6 Ca at 3.24 to 3.52 Å", "Bi": "4 Pd (2 at 2.77, 1 at 2.79 and 1 at 2.92 Å) and 6 Ca at 3.27 to 3.46 Å"}, "shortest_distances_of_other_pairs_Å": {"Pd–Pd": 3.93}, "lowest_mixture_of_other_formulas": [{"formula": "Ca3Pd2Bi3", "space_group": "Cmcm", "share_of_atoms": 0.702, "formation_energy_eV_per_atom": -0.826, "structure_is_from": "Alexandria"}, {"formula": "Ca3Pd7Bi4", "space_group": "C2/m", "share_of_atoms": 0.246, "formation_energy_eV_per_atom": -0.605, "structure_is_by_analogy": true}, {"formula": "CaPd2", "space_group": "Fd-3m", "share_of_atoms": 0.053, "formation_energy_eV_per_atom": -0.716, "structure_is_from": "the Materials Project"}], "energy_above_that_mixture_meV_per_atom": -55}, "notes_on_the_results": {"notes": ["No lower state came from starting with parallel or opposed spins."]}, "run_times": {"relaxation_and_ground_state": ["r²SCAN single point, 8 runs (12 atoms): from 15 s (120 k-points, light settings) to 35 s (120 k-points, spin-polarised, light settings) on 4 vCPUs (AMD EPYC), summing to 3.3 min.", "r²SCAN single point, 4 runs: from 12 s (12 atoms, 320 k-points) to 27 s (24 atoms, 64 k-points, spin-polarised, light settings) on 16 vCPUs (AMD EPYC), summing to 76 s.", "r²SCAN relaxation (12 atoms, 144 k-points, 5 steps): 13 s on 16 vCPUs (AMD EPYC).", "r²SCAN single point with band energies (12 atoms, 160 k-points, bands at 160 k-points): 22 s on 16 vCPUs (AMD EPYC).", "r²SCAN single point with density of states (12 atoms, 72 k-points, 576-point k-mesh for the density of states): 16 s on 16 vCPUs (AMD EPYC).", "r²SCAN+SOC single point with density of states (12 atoms, 72 k-points, 576-point k-mesh for the density of states): 50 s on 16 vCPUs (AMD EPYC).", "Together these used 60 vCPU-minutes."]}}